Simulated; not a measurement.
{"formula": "Co3Si", "space_group": "P6_3/mmc", "property": "vacancy", "of": {"defect": "Co vacancy", "charge": 0}, "method": {"name": "r²SCAN supercell, relaxed in a fixed cell", "program": "dft", "known_error": "In 25 pure metals the vacancy's energy was 0.3 eV from the measured one on average and up to 1.1 eV off; no alloy or metallic compound was checked, and of magnetic compounds only two oxides, whose O vacancies were 0.3 and 0.9 eV too high."}, "notes": ["It is in a ferromagnetic supercell of 64 atoms that repeats every 9.5 Å.", "The remaining notes are on the crystal's structure and ground state.", "A real form can lie above another if it is made at high pressure or temperature. DFT can also misrank two forms, as r²SCAN puts rutile above anatase, and hcp Co above bcc.", "r²SCAN puts the magnetic metals Cr, Fe and Co too low in energy beside many of their compounds, so one that has been made can seem unstable, most of all where that element is among its competing phases.", "r²SCAN can give a metal moments that are too large, or that the real one lacks, and can choose the wrong order."], "caution": "Some of these results are doubtful; see the notes after them.", "structure": {"cell": {"a": 4.908, "c": 4.06}, "sites": [["Co", "6h", 0.8311, 0.6622, 0.25], ["Si", "2c", "1/3", "2/3", 0.25]], "relaxed_in": "r²SCAN", "starting_structure": "a calculated one from the Materials Project"}, "values": {"formation_energy_with_its_atom_put_in_its_element_eV": 1.03, "the_same_with_no_atom_moved_eV": 1.21, "element_as": "ferromagnetic fcc Co (space group Fm-3m, lower in r²SCAN than its usual form)", "change_of_net_moment_muB": -1.2}, "ground_state": {"method": "r²SCAN", "program": "dft", "energy_above_hull_meV_per_atom": 96, "magnetic_order": "ferromagnetic"}, "notes_on_the_results": {"notes": ["Relaxing moves the nearest atoms: 8 Co by 0.06 Å inwards on average; 4 Si by under 0.01 Å on average.", "A learned potential (PET-OMat) gave DFT its first guess, and found no other low minimum by pushing the atoms around this vacancy.", "The crystal lies above a mixture that has elemental Co, so Co's chemical potential in it may be above the element's, which would raise the energy by as much.", "The remaining notes are on the crystal's structure and ground state.", "The crystal lies 96 meV per atom above another structure of this formula, one built by analogy with a form of Fe₃Si, in space group Fm-3m."]}, "run_times": {"this_property": ["The learned potential PET-OMat, relaxations of a supercell with a vacancy (63 atoms, 1 defect position): 25 s on 16 vCPUs (Intel Xeon).", "r²SCAN relaxation in a fixed cell, 2 runs (3×3×3 k-mesh, spin-polarised, 5 steps): 3.6 min (63 atoms) and 3.9 min (64 atoms) on 16 vCPUs (AMD EPYC).", "r²SCAN single point, 2 runs (8 atoms, spin-polarised): 11 s (216 k-points) and 53 s (1,728 k-points) on 4 vCPUs.", "r²SCAN single point, 2 runs (63 atoms, spin-polarised): 5.6 min (3×3×3 k-mesh) and 16 min (6×6×6 k-mesh) on 16 vCPUs (AMD EPYC).", "Together these used 8.0 vCPU-hours.", "Its runs, timed or not, include those on the perfect crystal, but not any shared ones behind its element's energy."]}}